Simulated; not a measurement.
{"formula": "Hf2VPt9", "space_group": "P4/mmm", "property": "Bader charges", "method": {"name": "r²SCAN, with Bader's analysis of the density", "program": "our DFT code", "known_error": "In our tests on over 100 crystals, our DFT code's and VASP's mean charges of an element differed by 0.01 e in the median, and by about 0.3 e at most, in perchlorates, where our DFT code's match a calculation with all the electrons."}, "notes": ["Sites are numbered by element in the order of the structure's list, and are given only where an element's atoms differ by 0.05 e or more.", "A Bader charge is not an oxidation state: in a salt it's usually smaller, and in an alloy it also counts how the atoms share the space.", "Our own script averages the atoms' charges, and gives any maximum of the density on a bond between two like atoms of a non-metal or metalloid to those atoms.", "Electrons between the atoms, as in an electride, count as an atom's unless the density has a maximum there.", "The values leave out spin–orbit coupling.", "The remaining notes are on the crystal's structure and ground state.", "r²SCAN can give a metal moments that are too large, or that the real one lacks, and can choose the wrong order."], "caution": "The crystal's structure or ground state is in some doubt; see the notes after the results.", "values": {"mean_charges_e": {"Hf": 2.0, "V": 1.41, "Pt": -0.6}, "charges_of_unlike_sites_e": {"Pt1": -0.48, "Pt2": -0.64, "Pt3": -0.66, "Pt4": -0.58}, "mean_basin_volumes_Å3": {"Hf": 11.3, "V": 9.5, "Pt": 17.4}}, "structure": {"cell": {"a": 3.977, "c": 11.913}, "sites": [["Hf", "2g", 0, 0, 0.3294], ["V", "1a", 0, 0, 0], ["Pt", "1c", 0.5, 0.5, 0], ["Pt", "2e", 0, 0.5, 0.5], ["Pt", "2h", 0.5, 0.5, 0.3316], ["Pt", "4i", 0, 0.5, 0.1625]], "relaxed_in": "r²SCAN", "starting_structure": "a calculated one from the Alexandria database"}, "ground_state": {"method": "r²SCAN", "program": "our DFT code", "energy_above_hull_meV_per_atom": 12, "magnetic_order": "ferromagnetic", "kind_of_order_is_decided_in_this_method": false}, "notes_on_the_results": {"notes": ["The remaining notes are on the crystal's structure and ground state.", "The magnetic order is undecided, since the lowest states are too close to rank with confidence."]}, "run_times": {"this_property": ["Our DFT code, r²SCAN single point with Bader charges (12 atoms, 648 k-points, spin-polarised): 43 s on 16 vCPUs (AMD EPYC)."]}}